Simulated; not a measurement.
{"formula": "MnInAlSe4", "space_group": "I-4", "property": "magnetocrystalline anisotropy and orbital moments", "method": {"name": "r²SCAN with spin–orbit coupling, in the projected form, by second variation", "program": "dft", "known_error": "On insulators with first-row d³ or high-spin d⁵ ions in our tests, it missed the measured anisotropy by up to 0.35 meV per magnetic atom. On eight of those in the DFT code, second variation missed by up to 0.13 meV, which was half of that crystal's measured value, and gave the wrong sign for one with a tiny anisotropy. r²SCAN has no unique form for spins that can tilt. On 60 random magnets with small cells, in the DFT code but with older PAW data and coarser k-meshes, the spin–orbit part in its multicollinear form, which we trust less, differed from the projected form's by a median of 21%, and had the other sign for 6. In the projected form, second variation came within 10% of self-consistent runs for 56 of the 58 of those that had both."}, "notes": ["These values belong to the calculated collinear order, which may well not be the real one, and another order would have others.", "In the calculated order, spins are opposed in half of the Mn–Mn pairs at 5.82 Å and in half at 6.84 Å. The real crystal's pattern can be another.", "The anisotropy is for 0 K, and includes the dipolar energy. We haven't tested the orbital moments against measurements.", "The remaining notes are on the crystal's structure and ground state.", "Without a U, the gap in r²SCAN+rVV10 of a compound with moments on an open d shell can be several times too narrow.", "r²SCAN+rVV10 can choose the wrong magnetic order, or give one to a crystal that really has none."], "values": {"anisotropy_constant_MJ_per_m3": 0.04, "anisotropy_energy_meV_per_magnetic_atom": 0.046, "easy_axis": "[0.07 0.27 1]", "hard_axis": "[−0.23 1 −0.07]", "direction_is_clear_of_the_known_error": false, "orbital_moments_μB": {"spins along [0.07 0.27 1]": {"Mn": 0.012}, "spins along [1 0.22 −0.04]": {"Mn": 0.011}}}, "structure": {"cell": {"a": 5.818, "c": 10.932}, "sites": [["Mn", "2a", 0, 0, 0], ["In", "2b", 0, 0, 0.5], ["Al", "2c", 0, 0.5, 0.25], ["Se", "8g", 0.2473, 0.2433, 0.1401]], "relaxed_in": "r²SCAN+rVV10", "starting_structure": "a calculated one, made by putting other elements into a structure from the Materials Project or the Crystallography Open Database and relaxing it with the learned potential PET-OMat"}, "ground_state": {"method": "r²SCAN+rVV10", "program": "dft", "energy_above_hull_meV_per_atom": 0, "magnetic_order": "antiferromagnetic"}, "notes_on_the_results": {"notes": ["Spin–orbit coupling is added to the collinear state by second variation. In r²SCAN the spin moments within atomic spheres are Mn ±4.29 μB. Without spin–orbit coupling, and on a rough k-mesh, the gap is about 2.0 eV.", "The easiest direction comes out as [0.07 0.27 1]. Spins along [1 0.22 −0.04] cost 0.046 meV per magnetic atom more, and along [−0.23 1 −0.07], the hardest, 0.077. The barrier between the first two is K = 0.040 MJ/m³. K is less than semilocal functionals usually miss by in an insulator, so which direction is easier isn't settled. The order has less symmetry than the crystal, and this is for the domain whose spins are reversed by the shortest step along b and kept by that along a.", "In meV per magnetic atom, the energy along [1 0.22 −0.04] less that along [0.07 0.27 1] is made of +0.055 from spin–orbit coupling in second variation and −0.009 from the dipolar fields between the atoms (without a sample's shape). Half the change in each element's spin–orbit energy is Mn +0.036, In +0.011, Al +0.000, Se +0.009. That splits what two elements cause together equally between them, and would add up to the first part if second order were exact.", "Orbital moments are means over a site's atoms, projected on orthogonalised (Löwdin) atomic orbitals, in second variation, and positive where parallel to the atom's spin.", "The dipolar part is summed over the spin density of the run without spin–orbit coupling. It leaves out each atom's field on itself, taking an atom to be all the points that lie nearest to it.", "In its projected form, r²SCAN sees the spin density only along the direction that is being tested, so a tilt of the spins away from that direction has no exchange field.", "The finest k-mesh has 256 points, with a smearing of 0.05 eV. The directions are compared by their free energies at that smearing. The PAW data and the cutoff, of 528 eV, are the defaults of the DFT code."]}, "run_times": {"this_property": ["r²SCAN single point (14 atoms, 32 k-points, spin-polarised): 53 s on 4 vCPUs (Intel Xeon).", "NumPy and SciPy, dipolar sum over the spin density: 14 s on 4 vCPUs (Intel Xeon).", "r²SCAN single point with force-theorem magnetic anisotropy, continued from the converged state, 2 runs (14 atoms, 32 k-points, spin-polarised): 3.0 min and 8.4 min (256-point k-mesh for the non-self-consistent bands) on 4 vCPUs (Intel Xeon).", "Together these used 50 vCPU-minutes."]}}